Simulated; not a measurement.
{"formula": "C7H5ClN4O", "space_group": "P2_1/c", "property": "relaxed structure and formation energy", "method": {"name": "r²SCAN+rVV10", "program": "dft", "known_error": "On molecular and organic crystals with hydrogen in our tests, none with a Hubbard U, it put 14 formation energies 0.1 eV per atom below their measured enthalpies, and made volumes 5% too small, on average. Its competing phases and elements may have used any of our builds. Put on one zero, their energies agreed within 0.13 meV per atom in nine of ten, but about one magnetic run in fifty ended in another state."}, "notes": ["The hull is built from a list of measured and predicted phases of these elements, in the same method. Most of those were relaxed by a learned potential and then loosely by DFT, which in a few left the potential's cell as it was.", "The formation energy leaves out zero-point energy, which matters with so much hydrogen.", "The cohesive energy is relative to free atoms, and not to free molecules.", "An organic compound can lie far above the hull and still keep, since its bonds change only over high barriers.", "The groups are judged by their atoms' distances, and leave out bonds to metals.", "A label such as C1 counts that element's sites, in the structure's order.", "The formation energy is relative to graphite, H₂ molecules, O₂ molecules, N₂ molecules and Cl₂ molecules.", "Our list of phases has no other structure of this formula, so none was compared.", "In a crystal of molecules, the gap in r²SCAN+rVV10 was typically 35 to 45% narrower than by G₀W₀ in our tests."], "structure": {"cell": {"a": 7.297, "b": 6.109, "c": 17.831, "beta": 100.32}, "sites": [["C", "4e", 0.1435, 0.0305, 0.2251], ["C", "4e", 0.1635, 0.6288, 0.6714], ["C", "4e", 0.225, 0.4981, 0.8011], ["C", "4e", 0.2652, 0.6816, 0.1931], ["C", "4e", 0.3249, 0.6892, 0.8214], ["C", "4e", 0.3291, 0.7291, 0.9617], ["C", "4e", 0.3474, 0.6496, 0.2688], ["H", "4e", 0.066, 0.1791, 0.208], ["H", "4e", 0.0996, 0.6054, 0.6123], ["H", "4e", 0.213, 0.1245, 0.3439], ["H", "4e", 0.2804, 0.558, 0.1511], ["H", "4e", 0.4266, 0.503, 0.2874], ["O", "4e", 0.2275, 0.2099, 0.964], ["N", "4e", 0.3822, 0.2361, 0.0053], ["N", "4e", 0.4079, 0.72, 0.8994], ["N", "4e", 0.4049, 0.2429, 0.5798], ["N", "4e", 0.4572, 0.7445, 0.5236], ["Cl", "4e", 0.1003, 0.7166, 0.9625]], "relaxed_in": "r²SCAN+rVV10", "before_relaxation": {"source": "a measured one from the Crystallography Open Database", "space_group": "P2_1/c", "cell": {"a": 7.386, "b": 6.193, "c": 18.088, "beta": 99.19}, "sites": [["C", "4e", 0.1474, 0.0157, 0.2258], ["C", "4e", 0.1701, 0.6427, 0.6744], ["C", "4e", 0.2235, 0.5109, 0.801], ["C", "4e", 0.2684, 0.6715, 0.1966], ["C", "4e", 0.3195, 0.6977, 0.8216], ["C", "4e", 0.3194, 0.7362, 0.9606], ["C", "4e", 0.3441, 0.6419, 0.271], ["H", "4e", 0.08, 0.1428, 0.2101], ["H", "4e", 0.1178, 0.6241, 0.6233], ["H", "4e", 0.2094, 0.097, 0.337], ["H", "4e", 0.2838, 0.5641, 0.1606], ["H", "4e", 0.4112, 0.5147, 0.2869], ["O", "4e", 0.2445, 0.2227, 0.9658], ["N", "4e", 0.3975, 0.2412, 0.007], ["N", "4e", 0.3979, 0.7257, 0.8993], ["N", "4e", 0.416, 0.2409, 0.5803], ["N", "4e", 0.4419, 0.7448, 0.5215], ["Cl", "4e", 0.0921, 0.7283, 0.9611]]}}, "values": {"formation_energy_eV_per_atom": 0.084, "energy_above_hull_meV_per_atom": 482, "cohesive_energy_eV_per_atom": 4.86, "band_gap_eV": 3.71, "gap_is_direct": false, "least_direct_gap_eV": 3.77, "density_g_per_cm3": 1.67, "volume_Å3_per_atom": 10.86, "magnetic_order": "none", "covalent_groups_of_non_metals_per_formula_unit": {"C7H5ClN4O": 1}, "dimensions_of_bonding": 0, "is_polar": false, "nearest_neighbours_Å": {"C–H": 1.08, "O–N": 1.24, "C–N": 1.32, "N–N": 1.32, "C–C": 1.39, "C–Cl": 1.67}, "neighbours": {"C1, C2, C3, C4 and C7": "1 H at 1.08 Å and 2 C at 1.39 Å (C–C–C 118 to 120°)", "C5": "2 C at 1.39 Å and 1 N at 1.43 Å", "C6": "2 N at 1.32 and 1.34 Å (111° apart) and 1 Cl at 1.67 Å", "H1, H2, H3, H4 and H5": "1 C at 1.08 Å", "O": "1 N at 1.24 Å", "N1": "1 O at 1.24 Å and 2 N at 1.32 and 1.36 Å", "N2": "2 C at 1.34 and 1.43 Å and 1 N at 1.36 Å", "N3": "2 N at 1.32 and 1.36 Å (103° apart)", "N4": "1 C at 1.32 Å and 1 N at 1.36 Å (C–N–N 103°)", "Cl": "1 C at 1.67 Å"}, "lowest_mixture_of_other_formulas": [{"formula": "NH4Cl", "space_group": "P-43m", "share_of_atoms": 0.333, "formation_energy_eV_per_atom": -0.706, "structure_is_from": "the Materials Project"}, {"formula": "C", "share_of_atoms": 0.333}, {"formula": "C3H3O3N3", "space_group": "C2/c", "share_of_atoms": 0.222, "formation_energy_eV_per_atom": -0.711, "structure_is_from": "the Materials Project"}, {"formula": "N2", "space_group": "P4_2/mnm", "share_of_atoms": 0.111, "formation_energy_eV_per_atom": -0.047, "structure_is_from": "the Materials Project"}], "energy_above_that_mixture_meV_per_atom": 482}, "measured": ["Measured at 173 K: a = 7.386 Å, b = 6.193 Å, c = 18.088 Å and β = 99.19° (Journal of Organic Chemistry, 2010; COD 4025397). The relaxed volume is 4.2% smaller. In the measured cell, the relaxed fractional coordinates put every atom but H within 0.15 Å of its measured place, and every H within 0.25 Å. A measured place of H is often rough, above all where it was found with X-rays, which hardly see H and put it too near the atom that it is bonded to."], "notes_on_the_results": {"notes": ["DFT reaches this structure both by itself and after a learned potential has taken the relaxation's first steps. No distortion of lower symmetry was looked for, except any that an order of spins or orbitals brings, so the crystal may be unstable against one.", "The strongest bonds, judged by their lengths, form separate C₇H₅ON₄Cl groups, and the shortest contact between those is H–O at 2.35 Å. Between atoms other than H it is O–Cl at 2.96 Å.", "No moments survive from a start with parallel spins.", "The band gap is indirect, from a point near k = (0.26, 0, −0.6) to a point near k = (0.5, 0.36, −0.05). The least direct gap lies at a point near k = (0.48, 0.18, −0.02). Here k is in the reciprocal axes of the conventional cell."]}, "run_times": {"relaxation_and_ground_state": ["The learned potential PET-MAD, first guess at the structure, which DFT may not use (72 atoms): 61 s on 4 vCPUs (AMD EPYC).", "r²SCAN+rVV10 single point, 2 runs (72 atoms, 12 k-points, spin-polarised): 27 to 36 s each on 16 vCPUs (Intel Xeon).", "r²SCAN+rVV10 relaxation, 4 runs (72 atoms): from 28 s (8 k-points, 14 steps) to 59 s (12 k-points, 15 steps) on 16 vCPUs (Intel Xeon), summing to 2.6 min.", "r²SCAN+rVV10 single point with band energies, 3 runs (72 atoms, 18 k-points): from 48 s (bands at 42 k-points) to 66 s (bands at 41 k-points) on 16 vCPUs (Intel Xeon), summing to 2.8 min.", "Together these used 1.8 vCPU-hours."]}}